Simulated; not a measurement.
{"formula": "Ag3Sn2Ge3P6", "space_group": "I-43m", "property": "Mössbauer parameters", "of": {"nucleus": "119Sn"}, "method": {"name": "r²SCAN", "program": "dft", "known_error": "In our tests its isomer shifts missed 27 measured ones by 0.12 mm/s on average, and its splittings were typically a quarter off, and too large for tin(II)."}, "notes": ["The parameters are for atoms at rest. Velocities are for the γ ray of 23.87 keV. The splitting has the sign of eQVzz, for the excited level's tabulated quadrupole moment Q of −132 mb (Stone, IAEA, INDC(NDS)-0833, 2021).", "The isomer shift is against CaSnO₃ or SnO₂, from the density at the nucleus by a straight line that is fitted to the measured shifts of 27 sites. How well it ranks similar crystals hasn't been tested.", "Spin–orbit coupling is left out, which can move the gradients at and beside Sn. In our tests it moved some heavy elements' by next to nothing, and Bi's in Bi₂Se₃ by over half.", "The remaining notes are on the crystal's structure and ground state.", "The ground state's band edges weren't searched for again with spin–orbit coupling, so its gap with that may be too wide. The ground state's two gaps alone don't show whether spin–orbit coupling has inverted the bands."], "caution": "The crystal's structure or ground state is in some doubt; see the notes after the results.", "values": {"sites": {"Sn": {"isomer_shift_mm_per_s": 2.5, "quadrupole_splitting_mm_per_s": 1.09, "Vzz_1e21_V_per_m2": -13.2, "asymmetry": 0, "Vzz_axis": "along ⟨111⟩"}}}, "structure": {"cell": {"a": 10.541}, "sites": [["Ag", "12e", 0.1941, 0, 0], ["Sn", "8c", 0.2064, 0.2064, 0.2064], ["Ge", "12d", 0.25, 0.5, 0], ["P", "24g", 0.1253, 0.1253, 0.6341]], "relaxed_in": "r²SCAN", "starting_structure": "a measured one from the Crystallography Open Database"}, "ground_state": {"method": "r²SCAN", "program": "dft", "energy_above_hull_meV_per_atom": 0, "magnetic_order": "none"}, "notes_on_the_results": {"notes": ["By Löwdin's projections, Sn's valence shell holds 1.64 s and 2.34 p electrons, of which the p orbital along the axis of Vzz holds 0.95 electrons, and the two across it 0.69 each on average. These counts move charge from anions to cations, so they compare only between sites with like neighbours, and to about 0.03 electron. In our tests such counts followed large changes of a gradient, but not always those of about 10%. In a few test crystals an s electron was worth about +3.6 mm/s of shift, and a p electron −0.4.", "The remaining notes are on the crystal's structure and ground state.", "In r²SCAN, a gap as narrow as this crystal's is often half the real one, or less."]}, "run_times": {"this_property": ["r²SCAN single point with electric field gradients (28 atoms, 4×4×4 k-mesh): 39 s on 4 vCPUs (AMD EPYC).", "r²SCAN single point (28 atoms, 4×4×4 k-mesh): 54 s on 4 vCPUs (AMD EPYC).", "Together these used 6.2 vCPU-minutes."]}}